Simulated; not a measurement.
{"formula": "ThRh2Si2", "space_group": "I4/mmm", "property": "orbital make-up of the electronic states", "method": {"name": "r²SCAN, with Löwdin's projections of the states", "program": "our DFT code", "known_error": "In our tests on 61 crystals, our DFT code and VASP agreed within 0.05 eV on a centre and 1 point on a share nine times in ten, but another choice of orbitals often changes a share by 10 to 60% of itself, and typically moves a centre by 0.1 eV, or by 0.3 for an early metal's d and 0.7 for a metal's p."}, "notes": ["Our DFT code projects the states on free atoms' orbitals, made orthogonal by Löwdin's method, and our own script averages over energy, so counts and shares are approximate.", "A shell's centre is the mean energy of the middle 80% of its filled states, over all its element's atoms, and its marks are the means around their 10% and 90% points. Its count includes its share of the bonds, so a formally empty shell has one too.", "Energies are from the Fermi level, and states are counted down to −12 eV, or −17 for Th 6d and Si 3p. A shell may have gaps between its marks, so its centre is a mean and needn't be a level. Weight in a distant band can pull a mark far out, and the centre too.", "Densities of states are of both spins, and are converged to about 5%, except beside narrow peaks and in dips. Those at the Fermi level are averaged over about 0.1 eV, so beside a steep edge they take in its tail.", "The rest of the states lies in shells that aren't named, such as most elements' outer s, or in no orbital, as between the atoms. Most metals' empty p shells aren't projected on, so their neighbours' counts and shares take in part of that weight.", "The d shell of Th is wide enough to take in part of the neighbours' states, so its weight in the filled states and at the Fermi level can be too high.", "The f shell of Th is empty in the free atom, so its count is mixed in from other states, and its weight in the filled states and at the Fermi level depends much on the projection.", "These states are calculated without spin–orbit coupling, which would split Th 5f and Th 6d."], "structure": {"cell": {"a": 4.107, "c": 10.109}, "sites": [["Th", "2a", 0, 0, 0], ["Rh", "4d", 0, 0.5, 0.25], ["Si", "4e", 0, 0, 0.3779]], "relaxed_in": "r²SCAN", "starting_structure": "a calculated one from the Materials Project"}, "values": {"filled_shells": {"Th 6d": {"electrons_per_atom": 2.8, "centre_eV": -3.08, "lower_mark_eV": -8.0, "upper_mark_eV": -0.4}, "Th 5f": {"electrons_per_atom": 0.5, "centre_eV": -2.32, "lower_mark_eV": -5.8, "upper_mark_eV": -0.3}, "Rh 4d": {"electrons_per_atom": 8.3, "centre_eV": -3.42, "lower_mark_eV": -5.6, "upper_mark_eV": -1.6}, "Si 3p": {"electrons_per_atom": 2.7, "centre_eV": -3.9, "lower_mark_eV": -6.4, "upper_mark_eV": -1.0}}, "states_at_the_fermi_level_per_eV_per_atom": 0.54, "mean_states_per_eV_per_atom_in_ranges_from_the_fermi_level": {"−1.5 to 0 eV": 0.48, "−0.3 to 0 eV": 0.45, "0 to 0.3 eV": 0.48, "0 to 1.5 eV": 0.52}, "shares_at_the_fermi_level_percent": {"Rh 4d": 44, "Th 6d": 23, "Si 3p": 17, "Th 5f": 9, "the rest": 7}, "states_at_the_fermi_level_per_eV_per_atom_of_its_element": {"Th 6d": 0.62, "Th 5f": 0.23, "Rh 4d": 0.6, "Si 3p": 0.24}}, "ground_state": {"method": "r²SCAN", "program": "our DFT code", "energy_above_hull_meV_per_atom": 0, "magnetic_order": "none"}, "notes_on_the_results": {"notes": ["Within 1.5 eV of the Fermi level the density of states, per eV and atom and averaged over about 0.1 eV, is highest (1.10) at +0.60 eV. It stays above half of that from +0.43 to +0.78 eV. Within 1.5 eV of the Fermi level it is lowest (0.36) at +1.20 eV."]}, "run_times": {"this_property": ["Our DFT code, r²SCAN single point with density of states (5 atoms, 9×9×9 k-mesh, 17×17×17 k-mesh for the density of states): 24 s on 4 vCPUs (AMD EPYC)."]}}